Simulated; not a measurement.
{"formula": "Fe5(PO4)4", "space_group": "P-1", "property": "magnetic ground state among collinear orders", "method": {"name": "r²SCAN+U (U = 2.5 eV on Fe)", "program": "dft", "known_error": "On oxides and halides with a U in our tests, it told rightly whether a magnet has a net moment or is an antiferromagnet in 158 of 184, missed measured ordered moments by 0.3 μB on average, and gave an order to 10 of 11 that really have none. Its competing phases and elements may have used one too. Put on one zero, their energies agreed within 0.13 meV per atom in nine of ten, but about one magnetic run in fifty ended in another state."}, "notes": ["The moments are spins alone, and a site's is that within a sphere whose radius is about 0.4 of its atom's shortest bond.", "A label such as Fe1 counts that element's sites, in the structure's order.", "In our tests on oxides, the gap in r²SCAN with a U missed measured ones by 0.5 eV on average, and was about as often too wide as too narrow."], "caution": "Some of these results are doubtful; see the notes after them.", "structure": {"cell": {"a": 5.126, "b": 7.943, "c": 8.26, "alpha": 111.87, "beta": 91.4, "gamma": 101.01}, "sites": [["Fe", "1a", 0, 0, 0], ["Fe", "2i", 0.1069, 0.2432, 0.7712], ["Fe", "2i", 0.3506, 0.5827, 0.3339], ["P", "2i", 0.1444, 0.2029, 0.4316], ["P", "2i", 0.3615, 0.6949, 0.9791], ["O", "2i", 0.0634, 0.0194, 0.2705], ["O", "2i", 0.0877, 0.751, 0.4564], ["O", "2i", 0.2147, 0.6626, 0.1329], ["O", "2i", 0.2349, 0.8208, 0.9198], ["O", "2i", 0.2759, 0.3556, 0.3752], ["O", "2i", 0.3328, 0.502, 0.8288], ["O", "2i", 0.3363, 0.2243, 0.9588], ["O", "2i", 0.34, 0.1806, 0.5675]], "relaxed_in": "r²SCAN+U (U = 2.5 eV on Fe)", "starting_structure": "a calculated one from the Materials Project"}, "values": {"magnetic_order": "antiferromagnetic", "kind_of_order_is_decided_in_this_method": true, "net_moment_μB_per_formula_unit": 0.0, "site_moments_μB": {"Fe1": [3.44, -3.44], "Fe2": [4.01, -4.01], "Fe3": [3.35, -3.35], "O1": [0.09, -0.09], "O2": [0.06, -0.06], "O3": [0.05, -0.05], "O6": [0.08, -0.08], "O7": [0.09, -0.09], "O8": [0.12, -0.12]}, "list_of_orders": [{"order": "spins opposed in none of the Fe1–Fe2 pairs at 3.16 Å, half of the Fe2–Fe3 pairs at 3.16 Å, none of the Fe3–Fe3 pairs at 3.85 Å and none of the Fe1–Fe3 pairs at 4.40 Å", "energy_meV_per_magnetic_atom": -7.3}, {"order": "spins opposed in none of the Fe1–Fe2 pairs at 3.16 Å, none of the Fe2–Fe3 pairs at 3.16 Å, all of the Fe3–Fe3 pairs at 3.85 Å and all of the Fe1–Fe3 pairs at 4.40 Å", "energy_meV_per_magnetic_atom": -7.2}, {"order": "spins opposed in none of the Fe1–Fe2 pairs at 3.16 Å, half of the Fe2–Fe3 pairs at 3.16 Å, all of the Fe3–Fe3 pairs at 3.85 Å and none of the Fe1–Fe3 pairs at 4.40 Å", "energy_meV_per_magnetic_atom": -7.1}, {"order": "the ground state's order (spins opposed in none of the Fe1–Fe2 pairs at 3.16 Å, half of the Fe2–Fe3 pairs at 3.16 Å, all of the Fe3–Fe3 pairs at 3.85 Å and all of the Fe1–Fe3 pairs at 4.40 Å)", "energy_meV_per_magnetic_atom": -7.1}, {"order": "spins opposed in all of the Fe1–Fe2 pairs at 3.16 Å, none of the Fe2–Fe3 pairs at 3.16 Å, all of the Fe3–Fe3 pairs at 3.85 Å and none of the Fe1–Fe3 pairs at 4.40 Å", "energy_meV_per_magnetic_atom": -2.4}, {"order": "parallel spins", "energy_meV_per_magnetic_atom": 0}]}, "ground_state": {"method": "r²SCAN+U", "program": "dft", "energy_above_hull_meV_per_atom": 20}, "notes_on_the_results": {"notes": ["By their coarse meshes of k-points, the list's energies can be several meV off.", "Spins are parallel out to 3.16 Å, and opposed in all of the Fe2–Fe3 pairs at 3.19 Å and in all of the Fe3–Fe3 pairs at 3.85 Å. The spins form alternating (100) layers, 1.5 to 1.8 Å apart.", "This is the lowest state found from 39 collinear starts. The list's distances and energies, per Fe, are from rougher runs with fewer k-points, on the structure relaxed from parallel spins. With the two compared states relaxed and with the full k-points, this state lies 7.7 meV per Fe below parallel spins. The order that is lowest in the list has no final run to set against this one, so the pattern of the opposed spins is in doubt. The list leaves out further states, from −7.0 up.", "The electrons with a U may settle in several states, and this is the lowest that a search found in this cell."]}}